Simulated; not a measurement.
{"formula": "HfW2O8", "space_group": "P2_13", "property": "doping limits", "method": {"name": "r²SCAN supercells of the charged native defects, at one k-point, corrected for their size, and set against HSE06's band edges", "program": "VASP 6.6.1, with our DFT code for the band edges and the permittivity, and pydefect 0.10.1 for the correction", "known_error": "Where two crystals' limits differed by 0.75 eV or more, the one with the lower value had reached the higher measured carrier density in 26 of 26 p-type pairs, mostly against three oxides, and 36 of 47 n-type ones, and in wide gaps the limits can be too hopeful by 0.7 eV or more."}, "notes": ["A limit is the Fermi level at which the first of these native defects costs nothing, and says nothing of whether a dopant dissolves or is shallow.", "The remaining notes are on the crystal's structure and ground state.", "In a wide-gap oxide of Ti, V, Nb, Ta, Mo or W, the gap in r²SCAN is typically 0 to 15% below the measured edge of absorption, by our tests."], "values": {"host_band_gap_eV": 5.44, "p_type_limit_above_valence_band_eV": null, "n_type_limit_below_conduction_band_eV": null, "growth_for_these_limits": "the best for each doping"}, "structure": {"cell": {"a": 9.171}, "sites": [["Hf", "4a", 0.2515, 0.2515, 0.2515], ["W", "4a", 0.5913, 0.5913, 0.5913], ["W", "4a", 0.8509, 0.8509, 0.8509], ["O", "4a", 0.4834, 0.4834, 0.4834], ["O", "4a", 0.7418, 0.7418, 0.7418], ["O", "12b", 0.038, 0.8069, 0.8178], ["O", "12b", 0.0446, 0.3028, 0.188]], "relaxed_in": "r²SCAN", "starting_structure": "a calculated one from the Materials Project"}, "ground_state": {"method": "r²SCAN", "program": "our DFT code", "energy_above_hull_meV_per_atom": 40, "magnetic_order": "none"}, "notes_on_the_results": {"notes": ["The limits are from vacancies of Hf, W and O; the vacancy of a whole WO₄ ion; interstitial Hf, W and O; the antisites O on Hf, O on W, Hf on O, W on O, W on Hf and Hf on W. Of the sites of O, only three were calculated. Net charges are in brackets, with any spin. With its electrons paired, each is taken at its usual charges, or, if it has none, at growing charges of both signs, up to one that is too great for it, and beyond 4 only as far as its ions' full charges lead. Unpaired electrons are tried where one of those states has a level for them. A listed state needn't be the defect's stable one anywhere in the gap, and at a high charge may include carriers that the host traps beside it. No molecular ion was calculated as an interstitial. The supercell has 88 atoms, and its images lie 13.0 Å apart. There, at one mean-value k-point, away from Γ, VASP relaxed 120 defect structures with PBEsol, and then, with r²SCAN, each defect's best at each charge that it held. A relaxation stops, often at its first step in the second functional, once it is predicted to gain under 4 meV more in the first or 8 meV in the second, and that gain is counted. One that runs out of steps may have up to 50 meV left. The size correction (after Kumagai and Oba) uses a static permittivity of 10.3.", "Aligned by the mean electrostatic potential, HSE06's valence-band top lies 0.69 eV below r²SCAN's, and its conduction-band bottom 0.42 eV above r²SCAN's, whose gap is 4.33 eV with the supercell's settings. These values leave out spin–orbit coupling, which narrows the ground state's gap by 0.07 eV. HSE06 can make a gap this wide too narrow, and both limits too hopeful. In our tests the limits were up to 0.7 eV too hopeful in main-group oxides and nitrides, and the gaps fell shortest in salts, while those of titanates and a tantalate were about right. The chemical potentials are bounded by the crystal's competing phases, calculated in our DFT code with r²SCAN at 0 K, and by O₂ at 1000 K and 1 bar, with free energies from CODATA and the NIST-JANAF tables. Any lower form of its own formula is ignored. These energies put the crystal 40 meV per atom above its competing phases of other formulas, so it is taken as level with them, which narrows the chemical potentials' range or fixes them.", "p-type limit: not settled, since a calculation gave no energy for interstitial Hf (4+) and interstitial W (6+) and the whole cell rearranged around one form of Hf on O (6+), which might pin first. The structures that did settle put it at 2.01 eV or more, counted from the valence-band top into the gap. With the Fermi level at that value, the O vacancy (2+) costs nothing. This is with chemical potentials, counted from the elements at 0 K, of −9.21 eV for Hf, −5.95 eV for W and −1.10 eV for O, in equilibrium with O₂ gas at 1000 K and 1 bar, solid HfO₂ from the Materials Project and solid WO₃ from the Materials Project.", "In that growth, with the Fermi level at the valence-band top, the formation energies, in the order in which the donors would pin it, are −4.01 eV for the O vacancy (2+), −3.10 eV for W on Hf (2+), −7.02 eV for Hf on O (6+), −2.25 eV for the WO₄ vacancy (2+), −5.46 eV for Hf on O (5+, spin 1/2), −3.20 eV for W on O (5+, spin 1/2), −2.54 eV for Hf on O (4+), −0.30 eV for the O vacancy (+, spin 1/2), −0.21 eV for W on Hf (+, spin 1/2), −0.26 eV for W on O (4+, spin 1), 0.40 eV for O on W (5+, spin 3/2), 0.66 eV for Hf on O (3+, spin 1/2), 2.27 eV for O on W (4+, spin 1), 2.73 eV for W on O (3+, spin 1/2), 3.99 eV for O on W (3+, spin 1/2), 4.10 eV for Hf on O (2+, spin 1), 5.70 eV for O on W (2+, spin 1), 5.93 eV for W on O (2+), 7.74 eV for O on W (+, spin 1/2), 8.21 eV for Hf on O (+, spin 1/2) and 9.06 eV for W on O (+, spin 1/2). For a lower form of W on O (4+, spin 1), W on O (6+) and W on O (8+) there is only a rough estimate from PBEsol, by which each would pin the Fermi level later. Around the O vacancy (2+), its nearest W (at first 1.71 Å away) moves about 0.65 Å outwards.", "n-type limit: not settled, since a calculation gave no energy for the W vacancy (6−), which might pin first. The structures that did settle put it at 0.97 eV or more, counted from the conduction-band bottom into the gap. With the Fermi level at that value, interstitial O (2−) costs nothing. This is with chemical potentials, counted from the elements at 0 K, of −6.83 eV for Hf, −2.39 eV for W and −2.29 eV for O, in equilibrium with solid HfO₂ from the Materials Project, solid WO₃ from the Materials Project and solid W₉O₂₆ (structure by analogy). The limit depends on how stable solid W₉O₂₆ really is, for which only a predicted structure was used.", "In that growth, with the Fermi level at the conduction-band bottom, the formation energies, in the order in which the acceptors would pin it, are −1.94 eV for interstitial O (2−), −1.66 eV for Hf on W (2−), −2.04 eV for interstitial O (3−, spin 1/2), −0.63 eV for the Hf vacancy (4−), 2.22 eV for the Hf vacancy (3−, spin 1/2), 1.07 eV for interstitial O (−, spin 1/2), 4.32 eV for O on Hf (4−), 4.91 eV for Hf on O (4−, spin 1), 6.38 eV for O on W (4−), 4.85 eV for O on Hf (3−, spin 1/2), 5.24 eV for Hf on O (3−, spin 1/2), 1.82 eV for Hf on W (−, spin 1/2), 7.45 eV for O on W (3−, spin 1/2), 6.79 eV for O on Hf (2−), 6.83 eV for W on O (2−), 8.57 eV for Hf on O (2−), 9.58 eV for O on W (2−), 6.84 eV for W on O (−, spin 1/2), 7.96 eV for Hf on O (−, spin 1/2), 9.63 eV for O on Hf (−, spin 1/2) and 12.07 eV for O on W (−, spin 1/2). Where a defect costs more at a greater charge, by these energies it never takes that charge with the Fermi level in the gap. For a lower form of O on Hf (4−), O on Hf (6−) and O on W (6−) there is only a rough estimate from PBEsol, by which each would pin the Fermi level later. Interstitial O (2−) has 2 W at 1.86 to 2.02 Å, and one O atom has moved 1.4 Å away from it.", "O on Hf (2+) and O on Hf (+) are left out, since each doesn't hold that charge here, and takes electrons from the valence band or from distant atoms. O on W (8−), W on O (4−) and W on O (3−) are left out, since each doesn't hold that charge here, and gives electrons to the conduction band or to distant atoms. Whether a defect holds a charge was tested only in PBEsol or r²SCAN, so a state that is left out might be held with the Fermi level between r²SCAN's band edge and HSE06's. One of the runs for each of Hf on O (4+), W on O (8+), O on Hf (2−), O on Hf (6−) and O on W (8−) gave no usable energy, so a cheaper form may have been missed. A hole or an electron in a wide orbital that is made of a band's own states is taken to move with that band's edge from r²SCAN to HSE06. The formation energies above include that change, which is 0.84 eV for Hf on O (2−)."]}, "run_times": {"this_property": ["Our DFT code, HSE06 single point with band energies (44 atoms, 2×2×2 k-mesh, bands at 1 k-point): 3.5 min on 16 vCPUs (AMD EPYC).", "Our DFT code, r²SCAN single point with band energies (44 atoms, 32 k-points, bands at 4 k-points): 16 s on 16 vCPUs (AMD EPYC).", "Our DFT code, r²SCAN DFPT Γ-point phonons, permittivity and Born charges with their ground state (44 atoms, 3×3×3 k-mesh, further k-points of its own for the field's response): 4.9 min on 16 vCPUs (AMD EPYC).", "pydefect, finite-size charge corrections, 160 runs: 1 to 4 s each on 4 vCPUs, summing to 6.2 min.", "Its runs, timed or not, include those on the perfect crystal, and any on an element, but not those behind its hull of competing phases."]}}